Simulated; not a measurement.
{"formula": "LaPd6Sn", "space_group": "P4/mmm", "property": "relaxed structure and formation energy", "method": {"name": "r²SCAN", "program": "dft", "known_error": "On alloys and other crystals with few anions or none in our tests, it missed measured formation enthalpies by 0.05 eV per atom and volumes by 1.5% on average. Its competing phases and elements may have used any of our builds. Put on one zero, their energies agreed within 0.13 meV per atom in nine of ten, but about one magnetic run in fifty ended in another state."}, "notes": ["A learned potential took the relaxation's first steps, and DFT finished it. No distortion of lower symmetry was looked for, except any that an order of spins or orbitals brings, so the crystal may be unstable against one.", "The values with spin–orbit coupling rest on a further run, with no atom moved. All the others leave it out.", "The hull is built from a list of measured and predicted phases of these elements, in the same method. Most of those were relaxed by a learned potential and then loosely by DFT, which in a few left the potential's cell as it was.", "In our tests the cohesive energies of 22 transition metals missed by 0.4 eV per atom on average, and a compound carries its elements' errors in proportion.", "The states at the Fermi level are averaged over about 0.1 eV.", "A label such as Pd1 counts that element's sites, in the structure's order.", "The formation energy is relative to double hcp La, fcc Pd (ferromagnetic in r²SCAN, unlike the real metal; the moments lower that metal by about 10 meV per Pd atom) and grey Sn.", "Our list of phases has no other structure of this formula, so none was compared.", "r²SCAN puts grey tin, the reference for Sn, about 0.1 eV per atom too far below white tin, the metal (against the real difference in Mehl et al., arXiv:2010.07168). So a metal's formation energy can be about 0.1 eV too high for each Sn atom, as our fit to measured intermetallics also finds, with a wide scatter. That changes its energy above the hull only where elemental Sn is a competing phase."], "structure": {"cell": {"a": 4.147, "c": 8.06}, "sites": [["La", "1a", 0, 0, 0], ["Pd", "1c", 0.5, 0.5, 0], ["Pd", "1d", 0.5, 0.5, 0.5], ["Pd", "4i", 0, 0.5, 0.2669], ["Sn", "1b", 0, 0, 0.5]], "relaxed_in": "r²SCAN", "before_relaxation": {"source": "a calculated one from the Alexandria database", "space_group": "P4/mmm", "cell": {"a": 4.175, "c": 8.141}, "sites": [["La", "1a", 0, 0, 0], ["Pd", "1c", 0.5, 0.5, 0], ["Pd", "1d", 0.5, 0.5, 0.5], ["Pd", "4i", 0, 0.5, 0.2656], ["Sn", "1b", 0, 0, 0.5]]}}, "values": {"formation_energy_eV_per_atom": -0.636, "energy_above_hull_meV_per_atom": 24, "cohesive_energy_eV_per_atom": 4.61, "band_gap_eV": 0.0, "states_at_fermi_level_per_eV_per_atom": 0.24, "unenhanced_sommerfeld_coefficient_mJ_per_K2_per_mol_of_atoms": 0.56, "density_g_per_cm3": 10.74, "volume_Å3_per_atom": 17.33, "magnetic_order": "none", "formation_energy_with_spin_orbit_eV_per_atom": -0.631, "band_gap_with_spin_orbit_eV": 0.0, "states_at_fermi_level_with_spin_orbit_per_eV_per_atom": 0.24, "dimensions_of_bonding": 3, "is_polar": false, "nearest_neighbours_Å": {"Pd–Pd": 2.8, "Pd–Sn": 2.8, "La–Pd": 2.93}, "neighbours": {"La": "12 Pd (4 at 2.93 and 8 at 2.99 Å) [cuboctahedron]", "Pd1": "4 La at 2.93 Å and 8 Pd at 2.99 Å [cuboctahedron]", "Pd2": "8 Pd at 2.80 Å and 4 Sn at 2.93 Å [cuboctahedron]", "Pd3": "8 Pd (2 at 2.80, 4 at 2.93 and 2 at 2.99 Å), 2 Sn at 2.80 Å and 2 La at 2.99 Å [cuboctahedron]", "Sn": "12 Pd (8 at 2.80 and 4 at 2.93 Å) [cuboctahedron]"}, "lowest_mixture_of_other_formulas": [{"formula": "LaPd3", "space_group": "Pm-3m", "share_of_atoms": 0.5, "formation_energy_eV_per_atom": -0.82, "structure_is_from": "the Materials Project"}, {"formula": "Pd3Sn", "space_group": "Pm-3m", "share_of_atoms": 0.5, "formation_energy_eV_per_atom": -0.5, "structure_is_from": "the Materials Project"}], "energy_above_that_mixture_meV_per_atom": 24}, "notes_on_the_results": {"notes": ["The relaxed crystal is itself among the listed phases, one from Alexandria.", "No lower state came from starting with parallel spins."]}, "run_times": {"relaxation_and_ground_state": ["The learned potential PET-MAD, first guess at the structure, which DFT may not use (8 atoms): 15 s on 4 vCPUs (AMD EPYC).", "r²SCAN single point, 5 runs (8 atoms): from 7 s (216 k-points, light settings) to 18 s (600 k-points) on 4 vCPUs (AMD EPYC), summing to 60 s.", "r²SCAN relaxation (8 atoms, 294 k-points, 4 steps): 18 s on 4 vCPUs (AMD EPYC).", "r²SCAN single point with band energies (8 atoms, 300 k-points, bands at 160 k-points): 19 s on 4 vCPUs (AMD EPYC).", "r²SCAN single point with density of states (8 atoms, 128 k-points, 1,024-point k-mesh for the density of states): 21 s on 4 vCPUs (AMD EPYC).", "r²SCAN+SOC single point with density of states (8 atoms, 128 k-points, 1,024-point k-mesh for the density of states): 28 s on 16 vCPUs (AMD EPYC).", "Together these used 16 vCPU-minutes."]}}